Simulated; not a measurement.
{"formula": "Ni3Al2Si", "space_group": "Cmmm", "property": "Bader charges", "method": {"name": "r²SCAN, with Bader's analysis of the density", "program": "our DFT code", "known_error": "In our tests on over 100 crystals, our DFT code's and VASP's mean charges of an element differed by 0.01 e in the median, and by about 0.3 e at most, in perchlorates, where our DFT code's match a calculation with all the electrons."}, "notes": ["Sites are numbered by element in the order of the structure's list, and are given only where an element's atoms differ by 0.05 e or more.", "A Bader charge is not an oxidation state: in a salt it's usually smaller, and in an alloy it also counts how the atoms share the space.", "Our own script averages the atoms' charges, and gives any maximum of the density on a bond between two like atoms of a non-metal or metalloid to those atoms.", "Electrons between the atoms, as in an electride, count as an atom's unless the density has a maximum there."], "structure": {"cell": {"a": 3.251, "b": 11.576, "c": 3.66}, "sites": [["Ni", "2a", 0, 0, 0], ["Ni", "4j", 0, 0.1605, 0.5], ["Al", "4i", 0, 0.3379, 0], ["Si", "2c", 0.5, 0, 0.5]], "relaxed_in": "r²SCAN", "starting_structure": "a calculated one from the Alexandria database"}, "values": {"mean_charges_e": {"Ni": -1.11, "Al": 1.82, "Si": -0.29}, "charges_of_unlike_sites_e": {"Ni1": -0.9, "Ni2": -1.22}, "mean_basin_volumes_Å3": {"Ni": 14.4, "Al": 6.0, "Si": 13.6}}, "ground_state": {"method": "r²SCAN", "program": "our DFT code", "energy_above_hull_meV_per_atom": 89, "magnetic_order": "none"}, "run_times": {"this_property": ["Our DFT code, r²SCAN single point with Bader charges (6 atoms, 1,350 k-points): 49 s on 4 vCPUs (Intel Xeon)."]}}